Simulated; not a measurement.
{"series": "Sb through openings in monolayer 1T-HfS₂", "what_changes": "the opening", "about": "These values are gathered from the members' own records, and the series may have further members that aren't given here. A pair of members is compared in the methods that have both. The methods disagree on it if two put it in opposite orders, each by more than any stated margin, and it's otherwise too close to tell if one is within that margin. Signs are counted likewise. A percentage is null where the mean size is within the margin. Agreement between methods doesn't show that they're right.", "quantities": [{"quantity": "the barrier for one neutral atom to pass through, from where it lands on the upper face (0 where it falls into the opening; a low one can hide a deep trap, as it leaves out the energy to get away), in eV", "methods_and_checks": ["Plane-wave PAW DFT in our DFT code, on a neutral, free-standing sheet. r²SCAN+rVV10 (in TaS₂ and NbS₂, rev-vdW-DF2) relaxed the minima and paths, which the learned potential PET-MAD-S 1.6 proposed, and the other functionals are single points at its structures. The barriers are unchecked, as we found no measured one for a metal's passage through a known opening. Against related measurements, mostly on supported sheets or bulk crystals, r²SCAN+rVV10 missed two of our marks. Taking a top under the free atom's energy plus 0.3 eV as passable, it gave 4 of 5 reported outcomes (3 of them inferred with DFT's help), but not the only one that was blocked, Au at bilayer silica. For K on graphene it gave a binding 46% (0.46 eV) stronger, and a height just over 7% lower, than those on graphite, against marks of 25% and 7%. It met our marks on 6 bond lengths in graphene's holes (1.2% off on average; 4 are EXAFS fits of N-doped carbon powders) and on adatoms' sites and magnetism (5 of 6 right, but not Co's site). The search can miss a lower path or minimum. A second one, with other random starts and twice the effort, moved 5 of 58 random cases' barriers by over 0.1 eV: one down by 0.4 eV (53%), and four up by 8 to 14%. Another learned potential led DFT to a barrier over 0.1 eV lower in 2 of 27 (by 4 to 5%), and to such a deeper minimum in 1 of 28 (by 7% of its binding). Cells about twice as large moved 10 barriers by 0.05 eV on average (1.5% of their mean, but 45% of the smallest), and their binding energies by up to 7%, though the cases that depend most on the k-mesh weren't among them. In 4 cases VASP, on the same structures, differed by up to 0.02 eV in the barrier (at most 8%) and up to 0.13 eV in the binding energy (29% of that one)."], "members": [{"member": "no defect", "note": "The finer k-mesh moved r²SCAN+rVV10's binding energy from 0.65 to 0.47 eV, so it probably depends on the cell's size too. The finer k-mesh moved r²SCAN+rVV10's barrier from 3.41 to 3.79 eV, so it probably depends on the cell's size too.", "r²SCAN+rVV10": 3.79, "HSE06+rVV10": 3.73, "rev-vdW-DF2": 3.34, "RPBE": 3.25}, {"member": "one S vacancy in the upper face", "note": "The finer k-mesh moved r²SCAN+rVV10's binding energy from 2.80 to 3.34 eV, so it probably depends on the cell's size too. The finer k-mesh moved r²SCAN+rVV10's barrier from 3.99 to 4.75 eV, so it probably depends on the cell's size too.", "r²SCAN+rVV10": 4.75, "HSE06+rVV10": 4.75, "rev-vdW-DF2": 4.09, "RPBE": 4.15}, {"member": "two S vacancies, one in each face and as close as they can be", "note": "In r²SCAN+rVV10 the opening holds the atom 3.9 eV more tightly than the perfect sheet does, so getting away costs more than passing. The finer k-mesh moved r²SCAN+rVV10's binding energy from 3.84 to 4.38 eV, so it probably depends on the cell's size too. On that mesh the guest leaves a band partly filled, which at this coverage costs an energy that a lone atom wouldn't pay. The finer k-mesh moved r²SCAN+rVV10's barrier from 1.93 to 2.47 eV, so it probably depends on the cell's size too. On that mesh the guest leaves a band partly filled, which at this coverage costs an energy that a lone atom wouldn't pay.", "r²SCAN+rVV10": 2.47, "HSE06+rVV10": 2.49, "rev-vdW-DF2": 2.07, "RPBE": 2.23}], "agreement": {"margin": 0.1, "all methods": {"on_each_member's_sign": {"agree": 3, "disagree": 0}, "on_each_pair's_order": {"agree": 3, "disagree": 0}}, "HSE06+rVV10 against r²SCAN+rVV10": {"on_each_member's_sign": {"agree": 3, "disagree": 0}, "on_each_pair's_order": {"agree": 3, "disagree": 0}, "mean_difference": -0.0133, "mean_absolute_difference_as_percent_of_the_mean_size": 0.7, "mean_absolute_difference_in_changes_between_members_as_percent_of_their_mean_size": 3.5}, "rev-vdW-DF2 against r²SCAN+rVV10": {"on_each_member's_sign": {"agree": 3, "disagree": 0}, "on_each_pair's_order": {"agree": 3, "disagree": 0}, "mean_difference": -0.503, "mean_absolute_difference_as_percent_of_the_mean_size": 13.7, "mean_absolute_difference_in_changes_between_members_as_percent_of_their_mean_size": 11.4}, "RPBE against r²SCAN+rVV10": {"on_each_member's_sign": {"agree": 3, "disagree": 0}, "on_each_pair's_order": {"agree": 3, "disagree": 0}, "mean_difference": -0.46, "mean_absolute_difference_as_percent_of_the_mean_size": 12.5, "mean_absolute_difference_in_changes_between_members_as_percent_of_their_mean_size": 15.8}}}, {"quantity": "the atom's binding energy in the deepest minimum that was found at the opening with the sheet's atoms in their places, from the free atom (positive where it binds), in eV", "methods_and_checks": ["Plane-wave PAW DFT in our DFT code, on a neutral, free-standing sheet. r²SCAN+rVV10 (in TaS₂ and NbS₂, rev-vdW-DF2) relaxed the minima and paths, which the learned potential PET-MAD-S 1.6 proposed, and the other functionals are single points at its structures. The barriers are unchecked, as we found no measured one for a metal's passage through a known opening. Against related measurements, mostly on supported sheets or bulk crystals, r²SCAN+rVV10 missed two of our marks. Taking a top under the free atom's energy plus 0.3 eV as passable, it gave 4 of 5 reported outcomes (3 of them inferred with DFT's help), but not the only one that was blocked, Au at bilayer silica. For K on graphene it gave a binding 46% (0.46 eV) stronger, and a height just over 7% lower, than those on graphite, against marks of 25% and 7%. It met our marks on 6 bond lengths in graphene's holes (1.2% off on average; 4 are EXAFS fits of N-doped carbon powders) and on adatoms' sites and magnetism (5 of 6 right, but not Co's site). The search can miss a lower path or minimum. A second one, with other random starts and twice the effort, moved 5 of 58 random cases' barriers by over 0.1 eV: one down by 0.4 eV (53%), and four up by 8 to 14%. Another learned potential led DFT to a barrier over 0.1 eV lower in 2 of 27 (by 4 to 5%), and to such a deeper minimum in 1 of 28 (by 7% of its binding). Cells about twice as large moved 10 barriers by 0.05 eV on average (1.5% of their mean, but 45% of the smallest), and their binding energies by up to 7%, though the cases that depend most on the k-mesh weren't among them. In 4 cases VASP, on the same structures, differed by up to 0.02 eV in the barrier (at most 8%) and up to 0.13 eV in the binding energy (29% of that one)."], "members": [{"member": "no defect", "note": "The finer k-mesh moved r²SCAN+rVV10's binding energy from 0.65 to 0.47 eV, so it probably depends on the cell's size too. The finer k-mesh moved r²SCAN+rVV10's barrier from 3.41 to 3.79 eV, so it probably depends on the cell's size too.", "r²SCAN+rVV10": 0.47, "HSE06+rVV10": 0.59, "rev-vdW-DF2": 0.8, "RPBE": 0.07}, {"member": "one S vacancy in the upper face", "note": "The finer k-mesh moved r²SCAN+rVV10's binding energy from 2.80 to 3.34 eV, so it probably depends on the cell's size too. The finer k-mesh moved r²SCAN+rVV10's barrier from 3.99 to 4.75 eV, so it probably depends on the cell's size too.", "r²SCAN+rVV10": 3.34, "HSE06+rVV10": 3.64, "rev-vdW-DF2": 3.11, "RPBE": 2.27}, {"member": "two S vacancies, one in each face and as close as they can be", "note": "The finer k-mesh moved r²SCAN+rVV10's binding energy from 3.84 to 4.38 eV, so it probably depends on the cell's size too. On that mesh the guest leaves a band partly filled, which at this coverage costs an energy that a lone atom wouldn't pay. The finer k-mesh moved r²SCAN+rVV10's barrier from 1.93 to 2.47 eV, so it probably depends on the cell's size too. On that mesh the guest leaves a band partly filled, which at this coverage costs an energy that a lone atom wouldn't pay.", "r²SCAN+rVV10": 4.38, "HSE06+rVV10": 4.71, "rev-vdW-DF2": 4.14, "RPBE": 3.28}], "agreement": {"margin": 0.1, "all methods": {"on_each_member's_sign": {"agree": 2, "disagree": 0, "too_close_to_tell": 1}, "on_each_pair's_order": {"agree": 3, "disagree": 0}}, "HSE06+rVV10 against r²SCAN+rVV10": {"on_each_member's_sign": {"agree": 3, "disagree": 0}, "on_each_pair's_order": {"agree": 3, "disagree": 0}, "mean_difference": 0.25, "mean_absolute_difference_as_percent_of_the_mean_size": 9.2, "mean_absolute_difference_in_changes_between_members_as_percent_of_their_mean_size": 5.4}, "rev-vdW-DF2 against r²SCAN+rVV10": {"on_each_member's_sign": {"agree": 3, "disagree": 0}, "on_each_pair's_order": {"agree": 3, "disagree": 0}, "mean_difference": -0.0467, "mean_absolute_difference_as_percent_of_the_mean_size": 9.8, "mean_absolute_difference_in_changes_between_members_as_percent_of_their_mean_size": 14.6}, "RPBE against r²SCAN+rVV10": {"on_each_member's_sign": {"agree": 2, "disagree": 0, "too_close_to_tell": 1}, "on_each_pair's_order": {"agree": 3, "disagree": 0}, "mean_difference": -0.857, "mean_absolute_difference_as_percent_of_the_mean_size": 31.4, "mean_absolute_difference_in_changes_between_members_as_percent_of_their_mean_size": 17.9}}}]}